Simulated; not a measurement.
{"material": "Sc₂Pt on 6H-SiC(000-1)", "family": "contacts to silicon carbide", "design": {"semiconductor": "6H-SiC", "face": "(000-1)", "contact": "Sc2Pt"}, "name": "Sc₂Pt on 6H-SiC(000-1)", "semiconductor": "6H-SiC", "semiconductor_face": "(000-1)", "contact": "Sc2Pt", "contact_structure": "relaxed from COD 2106085", "contact_space_group": "Pnma", "spin": "none, so any magnetic order is left out", "terminating_element": null, "segregated_element": null, "method": "Periodic cells of alternating semiconductor and contact, each with two interfaces and its own orientation of the contact, which takes the strain. The learned potential PET-MAD chose each cell's endings and arrangement. Our DFT code then relaxed all but the semiconductor's middle in r²SCAN (PAW, 480 eV). A barrier joins r²SCAN's Fermi level to the bulk's HSE06 band edges through the electrostatic potential in that middle, with spin–orbit coupling in the valence edge. It is the named face's, and the interface energy is the mean of that face's and the opposite one's. The interface energy is against the bulk semiconductor and the strained contact, whose strain energy is the learned potential's, at the chemical potentials given, which are in the middle of any range that is left free, and against the pure element for any added atoms. That with no reservoir has each cell at the potentials that favour it least, of those that the two crystals allow. A relaxation has settled once its forces are under 0.12 eV/Å and the next step promises under 0.03 eV, or once they are under 0.35 eV/Å and two steps have gained under 0.03 eV.", "check_against_measurements": {"summary": "This method failed its comparison with measurements on such contacts. Against 8 published barriers of cleanly laid or reacted contacts on bare 6H-SiC, it was 0.39 eV off (root mean square), and 0.18 eV too high on average. Seven more, on oxygen-covered 3C-SiC, were 0.71 eV too low. Over all 15, the difference between two contacts was 0.51 eV off, which is worse than the 0.41 eV of predicting none, and had the right sign in only 12 of 23 pairs that differ by 0.2 eV or more. Most compounds, and interface energies, are unchecked. The calculated gaps are 0.11 to 0.14 eV under the measured ones in Hara's thesis (Kyoto University). So these values are this method's, and aren't known to be a real contact's.", "properties": {}}, "notes": ["with one cell, the barrier is that of the arrangement found, and another search could give a different one", "on this polar face the barrier is rough, as the potential's slope in the semiconductor's middle is followed in a straight line to the face", "every interface is clean and at 0 K; the search lets the outer 3 to 4 Å of each crystal mix, which for a reactive metal can take up most or all of the contact, as that may be only 11 Å thick", "the search is short and can miss the lowest arrangement, and the barriers have no image lowering or band bending", "the k-mesh is shifted to leave out the zone's centre, so states at a band's very edge aren't sampled; a negative barrier means that the Fermi level lies in the band, and its size is rough", "VASP supplied the band edges' small steps from the k-mesh to the true extrema, and the spin–orbit shift", "the search could add or remove outer atoms, so the element that meets the contact needn't be the one that usually ends this face"], "electron_barrier_eV": 1.0, "hole_barrier_eV": 1.91, "hse06_band_gap_eV": 2.91, "interface_energy_J_per_m2": 1.3, "interface_energy_with_no_reservoir_J_per_m2": 1.42, "values_are": "means over the cells", "cells_without_a_result": 0, "barrier_standard_error_eV": 0.27, "barrier_standard_error_is": "from the 0.27 eV by which such a contact's cells usually scatter", "chemical_potentials_against_the_elements_eV": {"Si": -0.36, "C": -0.36, "Sc": -0.81, "Pt": -1.61}, "cells": [{"contact_face": "(100)", "contact_strains_percent": [2.6, -2.8], "area_angstrom2": 73.8, "formula": "C81Pt20Sc41Si80", "electron_barrier_eV": 1.0, "hole_barrier_eV": 1.91, "interface_energy_J_per_m2": 1.3, "rough_electron_barrier_at_the_opposite_face_eV": 1.49, "k_mesh": [4, 4, 1], "largest_force_eV_per_angstrom": 0.056, "relaxation_settled": true, "thickest_mixed_layer_angstrom": 0.0, "contact_atoms": 61, "contact_atoms_over_3.6_angstrom_from_the_semiconductors": 43, "structure_from_the_learned_potential": {"lattice_angstrom": [[9.23, 0.0, 0.0], [4.615, 7.993, 0.0], [-0.01, -1.414, 39.284]], "species": ["Sc", "Sc", "Sc", "Sc", "Sc", "Sc", "Sc", "Sc", "Pt", "Pt", "Sc", "Pt", "Pt", "Sc", "Si", "Si", "Si", "Si", "Si", "Si", "Si", "Si", "C", "C", "C", "C", "C", "C", "C", "C", "C", "Si", "Si", "Si", "Si", "Si", "Si", "Si", "Si", "Si", "C", "C", "C", "C", "C", "C", "C", "C", "C", "Si", "Si", "Si", "Si", "Si", "Si", "Si", "Si", "Si", "C", "C", "C", "C", "C", "C", "C", "C", "C", "Si", "Si", "Si", "Si", "Si", "Si", "Si", "Si", "Si", "C", "C", "C", "C", "C", "C", "C", "C", "C", "Si", "Si", "Si", "Si", "Si", "Si", "Si", "Si", "Si", "C", "C", "C", "C", "C", "C", "C", "C", "C", "Si", "Si", "Si", "Si", "Si", "Si", "Si", "Si", "Si", "C", "C", "C", "C", "C", "C", "C", "C", "C", "Si", "Si", "Si", "Si", "Si", "Si", "Si", "Si", "Si", "C", "C", "C", "C", "C", "C", "C", "C", "C", "Si", "Si", "Si", "Si", "Si", "Si", "Si", "Si", "Si", "C", "C", "C", "C", "C", "C", "C", "C", "C", "Si", "Si", "Si", "Si", "Si", "Si", "Si", "Si", "Si", "C", "C", "C", "C", "C", "C", "C", "C", "C", "Sc", "Sc", "Sc", "Sc", "Sc", "Sc", "Sc", "Pt", "Pt", "Pt", "Pt", "Sc", "Sc", "Sc", "Sc", "Sc", "Sc", "Sc", "Sc", "Pt", "Pt", "Pt", "Pt", "Sc", "Sc", "Sc", "Sc", "Sc", "Sc", "Sc", "Sc", "Pt", "Pt", "Pt", "Pt", "Sc", "Sc", "Sc", "Sc", "Sc", "Sc", "Sc", "Sc", "Pt", "Pt", "Pt", "Pt"], "cartesian_positions_angstrom": [[9.229, 4.223, -15.27], [4.615, 4.324, -15.24], [9.227, 1.122, -14.128], [4.615, 1.1, -13.858], [7.392, 6.187, -13.84], [11.067, 6.184, -13.837], [2.228, 3.033, -13.101], [6.999, 3.038, -13.092], [4.612, 3.88, -12.726], [9.232, 4.526, -12.566], [4.616, 6.526, -12.552], [2.212, 0.349, -12.486], [7.012, 0.352, -12.488], [9.234, 7.088, -10.946], [4.616, 4.411, -10.426], [3.086, 1.707, -10.406], [6.146, 1.703, -10.405], [10.702, 4.486, -10.403], [7.762, 4.489, -10.4], [6.259, 7.168, -10.344], [12.202, 7.166, -10.346], [9.231, 1.769, -10.342], [4.616, 6.258, -9.929], [6.195, 3.538, -9.864], [3.037, 3.54, -9.861], [4.615, 0.949, -9.749], [7.656, 6.189, -9.713], [10.805, 6.186, -9.714], [9.231, 3.533, -9.695], [1.531, 0.915, -9.668], [7.702, 0.912, -9.668], [4.616, 6.226, -7.931], [4.616, 0.882, -7.909], [6.164, 3.549, -7.914], [3.067, 3.55, -7.914], [7.706, 6.22, -7.886], [10.755, 6.219, -7.887], [9.23, 3.549, -7.823], [1.541, 0.898, -7.81], [7.691, 0.897, -7.809], [3.088, 5.329, -7.282], [6.143, 5.328, -7.282], [4.616, 2.673, -7.28], [4.616, 7.983, -7.237], [7.7, 7.994, -7.24], [10.762, 7.993, -7.241], [9.23, 5.328, -7.232], [7.685, 2.674, -7.221], [1.546, 2.674, -7.221], [0.001, -0.009, -5.342], [1.545, 2.671, -5.335], [3.084, 5.328, -5.37], [3.083, -0.0, -5.352], [4.616, 2.67, -5.371], [6.147, 5.328, -5.37], [6.149, -0.0, -5.353], [7.687, 2.67, -5.336], [9.231, 5.332, -5.348], [7.692, 0.887, -4.717], [9.23, 3.555, -4.712], [10.774, 6.215, -4.722], [1.54, 0.888, -4.717], [3.083, 3.557, -4.72], [4.615, 6.212, -4.719], [4.615, 0.894, -4.72], [6.149, 3.557, -4.72], [7.687, 6.215, -4.722], [7.692, 0.888, -2.831], [9.23, 3.553, -2.831], [10.768, 6.217, -2.831], [1.538, 0.888, -2.831], [3.077, 3.553, -2.831], [4.615, 6.217, -2.831], [4.615, 0.888, -2.831], [6.153, 3.553, -2.831], [7.692, 6.217, -2.831], [6.153, 1.776, -2.204], [7.692, 4.441, -2.204], [9.23, 7.105, -2.204], [9.23, 1.776, -2.204], [10.768, 4.441, -2.204], [12.307, 7.105, -2.204], [3.077, 1.776, -2.204], [4.615, 4.441, -2.204], [6.153, 7.105, -2.204], [6.153, 1.776, -0.317], [7.692, 4.441, -0.317], [9.23, 7.105, -0.317], [9.23, 1.776, -0.317], [10.768, 4.441, -0.317], [12.307, 7.105, -0.317], [3.077, 1.776, -0.317], [4.615, 4.441, -0.317], [6.153, 7.105, -0.317], [0.0, 0.0, 0.307], [1.538, 2.664, 0.307], [3.077, 5.329, 0.307], [3.077, 0.0, 0.307], [4.615, 2.664, 0.307], [6.153, 5.329, 0.307], [6.153, 0.0, 0.307], [7.692, 2.664, 0.307], [9.23, 5.329, 0.307], [0.0, 0.0, 2.2], [1.538, 2.664, 2.2], [3.077, 5.329, 2.2], [3.077, 0.0, 2.2], [4.615, 2.664, 2.2], [6.153, 5.329, 2.2], [6.153, 0.0, 2.2], [7.692, 2.664, 2.2], [9.23, 5.329, 2.2], [6.153, 1.776, 2.831], [7.692, 4.441, 2.831], [9.23, 7.105, 2.831], [9.23, 1.776, 2.831], [10.768, 4.441, 2.831], [12.307, 7.105, 2.831], [3.077, 1.776, 2.831], [4.615, 4.441, 2.831], [6.153, 7.105, 2.831], [6.152, 1.775, 4.718], [7.691, 4.436, 4.717], [9.231, 7.106, 4.714], [9.229, 1.773, 4.714], [10.769, 4.437, 4.719], [12.307, 7.105, 4.712], [3.079, 1.775, 4.718], [4.615, 4.435, 4.718], [6.152, 7.105, 4.711], [7.688, 0.888, 5.347], [9.23, 3.543, 5.345], [10.773, 6.219, 5.341], [1.541, 0.888, 5.346], [3.078, 3.548, 5.361], [4.614, 6.213, 5.34], [4.616, 0.887, 5.359], [6.152, 3.547, 5.36], [7.688, 6.218, 5.336], [7.692, 6.218, 7.209], [4.614, 6.207, 7.215], [10.769, 6.221, 7.216], [1.546, 0.893, 7.224], [7.68, 0.894, 7.227], [9.228, 3.541, 7.225], [6.156, 3.542, 7.247], [4.616, 0.883, 7.246], [3.075, 3.543, 7.248], [9.23, 5.325, 7.785], [9.228, -0.001, 7.812], [6.156, 5.323, 7.845], [3.074, 5.322, 7.855], [3.077, -0.003, 7.866], [6.151, -0.001, 7.879], [1.537, 2.662, 7.881], [7.692, 2.662, 7.885], [4.615, 2.657, 7.899], [9.231, 5.319, 9.65], [9.222, 0.015, 9.666], [6.183, 5.384, 9.723], [12.282, 5.387, 9.736], [7.65, 7.963, 9.764], [10.81, 7.973, 9.786], [4.628, 2.616, 9.795], [10.719, 2.643, 9.789], [7.734, 2.643, 9.8], [7.73, 6.193, 10.371], [4.621, 6.249, 10.375], [10.73, 6.194, 10.378], [9.23, 3.607, 10.402], [1.51, 0.861, 10.43], [7.726, 0.864, 10.441], [6.168, 3.554, 10.462], [3.068, 3.541, 10.474], [4.608, 0.864, 10.494], [4.626, 4.502, 11.844], [9.22, 7.087, 11.958], [10.786, 4.498, 12.039], [7.657, 4.502, 12.043], [4.751, 7.82, 12.246], [2.843, 1.623, 12.217], [6.585, 1.505, 12.401], [9.206, 2.79, 13.59], [11.529, 6.787, 13.68], [6.947, 6.742, 13.699], [4.636, 2.876, 13.902], [9.241, 5.443, 14.568], [4.607, 5.554, 14.597], [4.585, 0.637, 15.145], [9.219, 0.793, 15.225], [6.94, 3.424, 15.245], [2.289, 3.381, 15.222], [11.528, 6.808, 16.335], [6.914, 6.801, 16.352], [6.937, 1.419, 16.98], [2.272, 1.414, 17.0], [4.602, 5.468, 17.198], [9.218, 5.47, 17.167], [4.607, 2.803, 17.542], [9.223, 2.839, 17.651], [9.223, 7.662, 18.566], [4.605, 7.659, 18.586], [6.896, 4.77, 18.73], [11.552, 4.773, 18.724], [6.906, 1.567, 19.629], [2.31, 1.568, 19.642], [11.542, 6.943, 20.304], [6.896, 6.942, 20.302], [4.606, 2.946, 20.307], [9.215, 2.928, 20.341], [4.606, 5.57, 20.972], [9.221, 5.577, 20.907], [4.614, 0.754, 21.842], [9.224, 0.711, 21.803], [6.92, 3.662, 21.948], [2.288, 3.665, 21.949], [11.536, 6.834, 23.035], [6.912, 6.836, 23.032], [6.947, 1.48, 23.443], [2.263, 1.482, 23.437], [4.61, 5.522, 23.697], [9.221, 5.547, 23.578]]}, "structure_relaxed_in_r2scan": {"lattice_angstrom": [[9.23, 0.0, 0.0], [4.615, 7.993, 0.0], [0.022, -1.443, 39.3]], "species": ["Sc", "Sc", "Sc", "Sc", "Sc", "Sc", "Sc", "Sc", "Pt", "Pt", "Sc", "Pt", "Pt", "Sc", "Si", "Si", "Si", "Si", "Si", "Si", "Si", "Si", "C", "C", "C", "C", "C", "C", "C", "C", "C", "Si", "Si", "Si", "Si", "Si", "Si", "Si", "Si", "Si", "C", "C", "C", "C", "C", "C", "C", "C", "C", "Si", "Si", "Si", "Si", "Si", "Si", "Si", "Si", "Si", "C", "C", "C", "C", "C", "C", "C", "C", "C", "Si", "Si", "Si", "Si", "Si", "Si", "Si", "Si", "Si", "C", "C", "C", "C", "C", "C", "C", "C", "C", "Si", "Si", "Si", "Si", "Si", "Si", "Si", "Si", "Si", "C", "C", "C", "C", "C", "C", "C", "C", "C", "Si", "Si", "Si", "Si", "Si", "Si", "Si", "Si", "Si", "C", "C", "C", "C", "C", "C", "C", "C", "C", "Si", "Si", "Si", "Si", "Si", "Si", "Si", "Si", "Si", "C", "C", "C", "C", "C", "C", "C", "C", "C", "Si", "Si", "Si", "Si", "Si", "Si", "Si", "Si", "Si", "C", "C", "C", "C", "C", "C", "C", "C", "C", "Si", "Si", "Si", "Si", "Si", "Si", "Si", "Si", "Si", "C", "C", "C", "C", "C", "C", "C", "C", "C", "Sc", "Sc", "Sc", "Sc", "Sc", "Sc", "Sc", "Pt", "Pt", "Pt", "Pt", "Sc", "Sc", "Sc", "Sc", "Sc", "Sc", "Sc", "Sc", "Pt", "Pt", "Pt", "Pt", "Sc", "Sc", "Sc", "Sc", "Sc", "Sc", "Sc", "Sc", "Pt", "Pt", "Pt", "Pt", "Sc", "Sc", "Sc", "Sc", "Sc", "Sc", "Sc", "Sc", "Pt", "Pt", "Pt", "Pt"], "cartesian_positions_angstrom": [[9.214, 4.253, -15.267], [4.594, 4.35, -15.218], [9.188, 1.209, -14.12], [4.601, 1.097, -13.858], [7.415, 6.224, -13.815], [11.046, 6.215, -13.828], [2.192, 3.052, -13.058], [6.972, 3.094, -13.003], [4.572, 3.864, -12.721], [9.217, 4.541, -12.545], [4.617, 6.554, -12.526], [2.187, 0.38, -12.488], [7.023, 0.389, -12.483], [9.23, 7.086, -10.915], [4.62, 4.437, -10.429], [3.076, 1.688, -10.409], [6.156, 1.685, -10.397], [10.697, 4.486, -10.406], [7.771, 4.489, -10.399], [6.27, 7.167, -10.354], [12.194, 7.163, -10.355], [9.233, 1.753, -10.316], [4.618, 6.264, -9.926], [6.192, 3.535, -9.886], [3.047, 3.536, -9.883], [4.615, 0.947, -9.747], [7.654, 6.181, -9.705], [10.809, 6.178, -9.708], [9.234, 3.521, -9.701], [1.532, 0.906, -9.656], [7.703, 0.903, -9.658], [4.616, 6.227, -7.924], [4.615, 0.877, -7.903], [6.165, 3.542, -7.913], [3.07, 3.544, -7.913], [7.704, 6.216, -7.879], [10.758, 6.214, -7.881], [9.233, 3.546, -7.826], [1.543, 0.892, -7.804], [7.691, 0.89, -7.804], [3.088, 5.323, -7.279], [6.144, 5.322, -7.281], [4.616, 2.668, -7.279], [4.616, 7.98, -7.227], [7.7, 7.989, -7.232], [10.762, 7.988, -7.234], [9.231, 5.324, -7.228], [7.686, 2.671, -7.222], [1.548, 2.672, -7.22], [0.001, -0.011, -5.339], [1.546, 2.669, -5.336], [3.085, 5.325, -5.369], [3.083, -0.003, -5.349], [4.616, 2.668, -5.369], [6.146, 5.325, -5.369], [6.148, -0.003, -5.35], [7.686, 2.668, -5.337], [9.231, 5.328, -5.347], [7.691, 0.886, -4.716], [9.23, 3.552, -4.711], [10.774, 6.213, -4.72], [1.54, 0.886, -4.715], [3.083, 3.554, -4.719], [4.616, 6.211, -4.718], [4.616, 0.892, -4.718], [6.149, 3.554, -4.719], [7.687, 6.212, -4.72], [7.692, 0.888, -2.831], [9.23, 3.553, -2.831], [10.768, 6.217, -2.831], [1.538, 0.888, -2.831], [3.077, 3.553, -2.831], [4.615, 6.217, -2.831], [4.615, 0.888, -2.831], [6.153, 3.553, -2.831], [7.692, 6.217, -2.831], [6.153, 1.776, -2.204], [7.692, 4.441, -2.204], [9.23, 7.105, -2.204], [9.23, 1.776, -2.204], [10.768, 4.441, -2.204], [12.307, 7.105, -2.204], [3.077, 1.776, -2.204], [4.615, 4.441, -2.204], [6.153, 7.105, -2.204], [6.153, 1.776, -0.317], [7.692, 4.441, -0.317], [9.23, 7.105, -0.317], [9.23, 1.776, -0.317], [10.768, 4.441, -0.317], [12.307, 7.105, -0.317], [3.077, 1.776, -0.317], [4.615, 4.441, -0.317], [6.153, 7.105, -0.317], [0.0, 0.0, 0.307], [1.538, 2.664, 0.307], [3.077, 5.329, 0.307], [3.077, 0.0, 0.307], [4.615, 2.664, 0.307], [6.153, 5.329, 0.307], [6.153, 0.0, 0.307], [7.692, 2.664, 0.307], [9.23, 5.329, 0.307], [0.0, 0.0, 2.2], [1.538, 2.664, 2.2], [3.077, 5.329, 2.2], [3.077, 0.0, 2.2], [4.615, 2.664, 2.2], [6.153, 5.329, 2.2], [6.153, 0.0, 2.2], [7.692, 2.664, 2.2], [9.23, 5.329, 2.2], [6.153, 1.776, 2.831], [7.692, 4.441, 2.831], [9.23, 7.105, 2.831], [9.23, 1.776, 2.831], [10.768, 4.441, 2.831], [12.307, 7.105, 2.831], [3.077, 1.776, 2.831], [4.615, 4.441, 2.831], [6.153, 7.105, 2.831], [6.152, 1.776, 4.717], [7.691, 4.437, 4.718], [9.23, 7.107, 4.715], [9.23, 1.774, 4.714], [10.769, 4.437, 4.718], [12.307, 7.106, 4.713], [3.078, 1.776, 4.717], [4.615, 4.436, 4.719], [6.153, 7.106, 4.713], [7.689, 0.889, 5.344], [9.23, 3.546, 5.345], [10.771, 6.219, 5.338], [1.541, 0.889, 5.344], [3.078, 3.548, 5.356], [4.615, 6.214, 5.339], [4.615, 0.889, 5.353], [6.152, 3.548, 5.356], [7.689, 6.218, 5.337], [7.693, 6.218, 7.216], [4.615, 6.211, 7.219], [10.768, 6.219, 7.217], [1.544, 0.895, 7.228], [7.685, 0.895, 7.228], [9.23, 3.542, 7.23], [6.158, 3.544, 7.248], [4.615, 0.885, 7.243], [3.073, 3.544, 7.248], [9.23, 5.325, 7.805], [9.229, 0.001, 7.82], [6.156, 5.325, 7.845], [3.074, 5.324, 7.846], [3.077, -0.002, 7.862], [6.152, -0.002, 7.864], [1.536, 2.663, 7.883], [7.694, 2.663, 7.883], [4.615, 2.66, 7.891], [9.229, 5.312, 9.679], [9.228, 0.012, 9.68], [6.181, 5.379, 9.724], [12.282, 5.381, 9.727], [7.649, 7.974, 9.762], [10.811, 7.977, 9.766], [4.616, 2.613, 9.787], [10.721, 2.648, 9.8], [7.737, 2.65, 9.802], [7.725, 6.198, 10.371], [4.618, 6.236, 10.371], [10.736, 6.199, 10.373], [9.231, 3.598, 10.425], [1.516, 0.866, 10.432], [7.716, 0.868, 10.434], [6.167, 3.552, 10.457], [3.065, 3.55, 10.46], [4.613, 0.865, 10.473], [4.618, 4.467, 11.819], [9.229, 7.098, 11.941], [10.806, 4.568, 12.116], [7.636, 4.576, 12.135], [4.652, 7.855, 12.263], [2.756, 1.591, 12.329], [6.522, 1.572, 12.359], [9.241, 2.708, 13.51], [11.532, 6.899, 13.718], [6.944, 6.885, 13.706], [4.621, 2.914, 13.966], [9.23, 5.487, 14.54], [4.62, 5.548, 14.588], [4.629, 0.636, 15.132], [9.216, 0.811, 15.237], [6.981, 3.331, 15.26], [2.233, 3.302, 15.226], [11.54, 6.772, 16.341], [6.927, 6.779, 16.333], [6.945, 1.378, 17.014], [2.252, 1.369, 17.01], [4.621, 5.464, 17.199], [9.227, 5.454, 17.157], [4.599, 2.8, 17.518], [9.222, 2.827, 17.712], [9.221, 7.659, 18.546], [4.602, 7.629, 18.607], [6.88, 4.827, 18.773], [11.56, 4.827, 18.778], [6.895, 1.608, 19.646], [2.303, 1.602, 19.641], [11.536, 6.985, 20.319], [6.877, 6.985, 20.336], [4.598, 3.007, 20.304], [9.221, 2.968, 20.374], [4.596, 5.605, 21.073], [9.211, 5.624, 20.934], [4.607, 0.821, 21.826], [9.231, 0.736, 21.814], [6.93, 3.64, 21.979], [2.283, 3.644, 21.973], [11.528, 6.838, 23.048], [6.912, 6.83, 23.075], [6.959, 1.483, 23.514], [2.277, 1.48, 23.487], [4.589, 5.548, 23.808], [9.231, 5.521, 23.602]]}}], "notes_on_the_results": {"notes": ["the search could add or remove atoms at the chemical potentials given, as if from a reservoir, and the interface energy includes what that gained; had the two crystals been their only source, with pure elements left over, the same cells would give 1.42 J/m², or less if those elements reacted in turn"]}, "run_times": ["structure search with the learned potential PET-MAD (222 atoms): 934 s on 16 vCPUs (Intel Xeon).", "r²SCAN relaxation in our DFT code (222 atoms): 310 s on 16 vCPUs (AMD EPYC).", "r²SCAN single point in our DFT code (222 atoms): 1,056 s on 16 vCPUs (AMD EPYC)."]}